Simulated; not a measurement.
{"material": "amorphous SiO₂/largely crystalline HfO₂ with an oxide layer of 75% Nd and 25% Mo", "family": "dipole layers between amorphous silica and largely crystalline hafnia", "design": {"dopant": "Nd", "codopant": "Mo", "share": 25}, "added_cations_1e14_per_cm2": {"Mo": 1.81, "Nd": 5.44}, "method": "Learned potentials made this structure. NEP89 quenched the two films, and PET-MAD relaxed them, and then, with every mass set to 25 u, melted the middle of the stack at 5000 K, held it at 3200 K for 4.5 ps, cooled it to 1400 K in 9 ps and then to 100 K, and relaxed it. r²SCAN in our DFT code at 500 eV (PAW, Γ point, dipole correction) then relaxed it for up to 12 steps, towards 0.12 eV/Å. Atoms tagged 0 stayed where the potentials put them, and those tagged 2 moved as one body. The undoped stacks' and crystalline oxides' values were calculated beforehand in our DFT code, with the same PAW files. A threshold shift is the vacuum step of a blank, which is the same stack with a layer of HfO₂, less this stack's. The learned potential is poor for open 4f shells, so it melted La in place of Nd, and only the DFT relaxation tells the two apart. There Nd is trivalent, with its 4f electrons held in the core, so their levels are left out of the gap.", "check_against_measurements": "This method missed its check: for six elements, differences between mean shifts were 0.32 V off, where 0.25 was allowed and predicting no change gives 0.44. That supports a large change's direction, and not its size. The other quantities are unchecked. No measured shift was compared for Mo. No measured shift was compared for Nd.", "limits": "There is no silicon channel, gate metal or fixed charge, and the layer was put at the interface by hand. The potentials have no explicit long-range electrostatics. PET-MAD's energies favour large dipoles more than r²SCAN's do, so it probably exaggerates differences between layers. The slab's free faces can set its gap. The melt's height is fixed by an assumed volume for each oxide, which the added thickness mostly repeats.", "note": "This is one small glass. Its step scatters from glass to glass by 0.6 to 1.2 V, depending on the layer, so only the mean of many is a prediction. A state's shares are as our DFT code divides it among the atoms, and another division would give other shares.", "caution": "Some of these results are doubtful; see the notes after them.", "zero_of_the_shifts": "The blank only adds HfO₂ to HfO₂, which should shift nothing, yet its vacuum step lies 0.26 ± 0.05 V from that of the stack with no layer, for an unknown cause. So the zero of these shifts is unsure by about that much, and those from the blank were mostly more negative than the measured ones.", "threshold_shift_of_all_cells_V": {"mean": -0.444, "standard_error": 0.076, "cells": 126, "mean_from_the_stack_with_no_layer": -0.181}, "r2SCAN": {"vacuum_step_hafnia_less_silica_eV": -0.048, "slab_gap_eV": 2.511, "highest_filled_state_shares": {"Si": 0.0, "O": 0.95, "Hf": 0.04, "Nd": 0.0, "Mo": 0.0}, "lowest_empty_state_shares": {"Si": 0.01, "O": 0.39, "Hf": 0.0, "Nd": 0.03, "Mo": 0.57}, "threshold_shift_V": -1.348, "largest_force_left_eV_per_angstrom": 0.107, "dopants": {"Mo": {"effective_coordination_number": 4.29, "oxygen_bond_angstrom": 1.798, "share_of_its_oxygens_on_Si": 0.22, "share_of_its_oxygens_on_Hf": 0.11}, "Nd": {"effective_coordination_number": 5.22, "oxygen_bond_angstrom": 2.378, "share_of_its_oxygens_on_Si": 0.16, "share_of_its_oxygens_on_Hf": 0.56}}, "Si_O_Si_bridges": 46, "oxygens_on_one_Si": 4, "O_O_bonds": 0}, "structure_from_the_learned_potentials": {"cell_angstrom": [10.5, 10.5, 30.0], "elements": "Si O O Si O O O O O O O O O O Si O O O O Si O Si O Si O O O Si O O Si O Si Si O O O O O Si O O Si Si Si Si Si O O O O O O Si Si O O O Si Si Si Si O O O O O O Si Si O O O O Hf O O Hf Hf O O Hf O O O O O Hf Hf O O Hf Hf O O Hf O O O O O Hf O O O Hf Hf Hf O O Hf O O O Hf O O O O O O O O Hf O Hf Hf Hf Hf O O O O O O O O Hf Hf Hf Hf O O O O O O O O Nd Nd Nd Nd O O O Nd O O Nd Mo O Mo O O O O", "tags": "10011111001101001000000010101101100110010001010000011001001111001111100122122122222111111222112121112121222112121222112211221121211122121222111111111111111111111111111", "positions_angstrom": [[4.65, 5.43, 9.811], [6.033, 1.217, 6.428], [3.886, 8.082, 8.744], [3.766, 4.03, 12.004], [1.464, 0.956, 12.137], [1.237, 6.517, 11.8], [10.292, 0.393, 9.96], [8.041, 4.474, 12.015], [4.447, 2.524, 8.155], [1.002, 2.716, 5.392], [3.646, 2.548, 12.702], [7.655, 2.0, 11.277], [8.086, 0.843, 8.114], [1.232, 7.903, 9.696], [3.244, 1.565, 8.685], [6.092, 9.52, 7.961], [2.157, 4.202, 11.696], [9.304, 9.105, 8.163], [6.905, 5.936, 6.157], [1.547, 9.244, 5.995], [5.449, 5.414, 8.408], [9.769, 4.477, 8.624], [0.288, 3.91, 7.524], [2.596, 6.413, 6.118], [6.693, 10.5, 12.804], [10.462, 9.365, 5.716], [7.967, 10.014, 10.432], [6.982, 0.121, 7.131], [5.417, 6.476, 10.797], [3.03, 5.748, 9.898], [2.14, 1.703, 6.006], [10.135, 2.969, 11.803], [5.425, 6.514, 12.417], [4.805, 9.402, 8.932], [7.857, 9.764, 6.062], [8.849, 3.52, 9.539], [2.925, 8.532, 11.475], [8.753, 5.523, 7.934], [1.642, 5.239, 5.52], [3.043, 1.27, 11.834], [5.622, 3.816, 6.256], [9.032, 7.354, 6.1], [8.516, 5.862, 6.37], [7.808, 0.456, 11.791], [4.952, 2.414, 6.604], [0.109, 0.157, 11.561], [9.152, 8.893, 6.528], [4.192, 6.049, 6.099], [2.104, 0.169, 5.454], [2.278, 7.878, 5.413], [9.487, 4.816, 5.509], [3.022, 1.712, 10.283], [0.409, 9.093, 11.878], [5.515, 5.344, 6.772], [2.284, 7.912, 8.496], [5.21, 9.432, 10.494], [2.138, 6.531, 7.674], [2.01, 1.713, 7.643], [8.928, 10.352, 9.156], [1.426, 8.033, 11.281], [1.613, 5.38, 10.673], [8.702, 3.246, 11.151], [3.814, 0.082, 8.522], [1.738, 9.137, 7.599], [0.367, 5.094, 9.729], [9.328, 0.448, 12.492], [4.979, 8.031, 12.842], [3.97, 0.098, 12.454], [4.367, 9.138, 11.832], [0.465, 4.179, 5.934], [3.65, 2.209, 5.657], [9.584, 0.108, 17.377], [7.288, 10.103, 24.542], [2.041, 3.092, 24.559], [7.373, 8.382, 20.446], [2.041, 10.097, 24.547], [4.484, 6.589, 24.608], [2.308, 8.346, 20.4], [5.913, 3.092, 23.068], [9.728, 3.096, 24.605], [7.288, 3.1, 24.535], [0.668, 10.098, 23.076], [9.73, 6.599, 24.599], [0.746, 8.386, 19.09], [8.997, 4.572, 19.386], [6.158, 8.189, 18.812], [0.954, 5.065, 19.015], [4.894, 3.15, 19.095], [7.382, 4.981, 20.482], [2.04, 6.599, 24.558], [4.484, 3.087, 24.603], [0.67, 3.099, 23.084], [2.364, 4.894, 20.483], [8.901, 1.797, 19.476], [10.053, 4.847, 22.79], [2.822, 2.286, 16.696], [2.077, 8.345, 22.596], [0.911, 10.104, 20.997], [6.125, 10.035, 20.95], [3.541, 3.133, 20.662], [7.325, 8.347, 22.591], [10.021, 6.653, 19.34], [10.051, 8.348, 22.784], [0.907, 6.6, 20.971], [2.08, 4.85, 22.603], [8.583, 8.348, 24.173], [3.332, 1.34, 24.181], [7.267, 1.201, 20.465], [3.451, 6.586, 20.661], [7.326, 4.855, 22.586], [2.327, 1.307, 20.446], [4.484, 10.09, 24.606], [8.205, 1.291, 15.196], [9.73, 10.098, 24.598], [8.58, 1.347, 24.17], [7.324, 1.348, 22.584], [8.741, 8.358, 18.825], [6.071, 6.604, 20.874], [10.052, 1.35, 22.786], [4.797, 1.34, 22.784], [6.385, 3.118, 20.881], [9.501, 4.342, 14.332], [4.802, 4.844, 22.793], [3.332, 8.339, 24.181], [6.111, 4.852, 18.914], [4.787, 6.597, 19.009], [8.58, 4.847, 24.173], [10.087, 10.092, 19.366], [5.914, 10.093, 23.073], [0.919, 3.133, 20.844], [5.991, 1.419, 18.922], [0.876, 3.165, 17.231], [2.076, 1.352, 22.596], [4.8, 8.341, 22.79], [8.567, 6.684, 20.738], [7.29, 6.598, 24.552], [5.185, 6.619, 16.919], [0.671, 6.598, 23.081], [5.919, 6.594, 23.078], [3.336, 4.84, 24.186], [10.397, 3.071, 19.069], [3.397, 8.054, 18.61], [3.364, 10.114, 20.286], [9.916, 6.418, 17.292], [0.576, 1.017, 15.038], [6.747, 6.248, 13.236], [0.886, 1.176, 19.035], [4.674, 4.013, 10.662], [8.602, 10.062, 20.686], [4.977, 4.898, 15.668], [7.543, 7.794, 16.798], [5.822, 0.727, 14.827], [1.308, 5.446, 16.834], [2.62, 3.884, 15.315], [7.463, 5.6, 15.465], [4.346, 5.28, 12.919], [0.782, 2.966, 13.711], [3.521, 4.872, 18.647], [4.723, 3.063, 16.929], [4.628, 10.035, 18.144], [9.541, 0.236, 15.62], [3.323, 1.75, 18.586], [7.798, 4.711, 13.931], [6.638, 3.424, 14.202], [3.625, 0.68, 15.954], [6.264, 9.677, 16.308], [9.214, 9.084, 15.148]]}, "structure_after_r2SCAN": {"cell_angstrom": [10.5, 10.5, 30.0], "elements": "Si O O Si O O O O O O O O O O Si O O O O Si O Si O Si O O O Si O O Si O Si Si O O O O O Si O O Si Si Si Si Si O O O O O O Si Si O O O Si Si Si Si O O O O O O Si Si O O O O Hf O O Hf Hf O O Hf O O O O O Hf Hf O O Hf Hf O O Hf O O O O O Hf O O O Hf Hf Hf O O Hf O O O Hf O O O O O O O O Hf O Hf Hf Hf Hf O O O O O O O O Hf Hf Hf Hf O O O O O O O O Nd Nd Nd Nd O O O Nd O O Nd Mo O Mo O O O O", "tags": "10011111001101001000000010101101100110010001010000011001001111001111100122122122222111111222112121112121222112121222112211221121211122121222111111111111111111111111111", "positions_angstrom": [[4.616, 5.447, 9.802], [6.033, 1.217, 6.428], [3.886, 8.082, 8.744], [3.728, 4.074, 12.016], [1.399, 1.042, 12.114], [1.225, 6.572, 11.792], [10.236, 0.414, 9.968], [7.938, 4.433, 11.877], [4.447, 2.524, 8.155], [1.002, 2.716, 5.392], [3.644, 2.577, 12.674], [7.594, 1.94, 11.141], [8.086, 0.843, 8.114], [1.228, 7.928, 9.689], [3.244, 1.565, 8.685], [6.092, 9.52, 7.961], [2.116, 4.236, 11.714], [9.304, 9.105, 8.163], [6.905, 5.936, 6.157], [1.547, 9.244, 5.995], [5.449, 5.414, 8.408], [9.769, 4.477, 8.624], [0.288, 3.91, 7.524], [2.596, 6.413, 6.118], [6.518, 10.533, 12.692], [10.462, 9.365, 5.716], [7.915, 9.947, 10.389], [6.982, 0.121, 7.131], [5.361, 6.533, 10.745], [2.99, 5.753, 9.877], [2.14, 1.703, 6.006], [10.05, 2.888, 11.749], [5.421, 6.578, 12.36], [4.805, 9.402, 8.932], [7.857, 9.764, 6.062], [8.844, 3.481, 9.472], [2.931, 8.578, 11.436], [8.753, 5.523, 7.934], [1.642, 5.239, 5.52], [2.978, 1.319, 11.827], [5.622, 3.816, 6.256], [9.032, 7.354, 6.1], [8.516, 5.862, 6.37], [7.693, 0.417, 11.717], [4.952, 2.414, 6.604], [0.046, 0.215, 11.577], [9.152, 8.893, 6.528], [4.192, 6.049, 6.099], [2.104, 0.169, 5.454], [2.278, 7.878, 5.413], [9.487, 4.816, 5.509], [2.989, 1.731, 10.266], [0.415, 9.157, 11.874], [5.515, 5.344, 6.772], [2.284, 7.912, 8.496], [5.197, 9.474, 10.487], [2.138, 6.531, 7.674], [2.01, 1.713, 7.643], [8.903, 10.342, 9.161], [1.425, 8.09, 11.275], [1.583, 5.412, 10.684], [8.637, 3.195, 11.079], [3.814, 0.082, 8.522], [1.738, 9.137, 7.599], [0.335, 5.115, 9.74], [9.197, 0.388, 12.463], [4.952, 8.066, 12.829], [3.895, 0.143, 12.452], [4.364, 9.202, 11.838], [0.465, 4.179, 5.934], [3.65, 2.209, 5.657], [9.39, -0.041, 16.881], [7.016, 10.049, 24.069], [1.768, 3.038, 24.086], [7.116, 8.326, 19.979], [1.768, 10.043, 24.074], [4.212, 6.535, 24.136], [2.03, 8.285, 19.941], [5.641, 3.038, 22.595], [9.456, 3.042, 24.132], [7.016, 3.046, 24.063], [0.396, 10.044, 22.603], [9.457, 6.546, 24.126], [0.471, 8.348, 18.649], [8.714, 4.438, 18.913], [5.851, 8.194, 18.38], [0.688, 4.946, 18.598], [4.716, 3.052, 18.69], [7.128, 4.933, 20.002], [1.768, 6.546, 24.085], [4.212, 3.033, 24.13], [0.398, 3.045, 22.612], [2.105, 4.82, 20.039], [8.699, 1.646, 18.971], [9.781, 4.793, 22.317], [2.649, 2.252, 16.369], [1.804, 8.291, 22.123], [0.642, 10.089, 20.519], [5.877, 9.987, 20.485], [3.304, 3.112, 20.204], [7.053, 8.293, 22.118], [9.782, 6.607, 18.824], [9.779, 8.294, 22.311], [0.647, 6.545, 20.491], [1.807, 4.796, 22.13], [8.311, 8.294, 23.7], [3.06, 1.286, 23.708], [7.048, 1.118, 20.015], [3.187, 6.502, 20.173], [7.054, 4.801, 22.114], [2.059, 1.24, 19.999], [4.211, 10.036, 24.133], [7.951, 1.345, 14.939], [9.457, 10.044, 24.126], [8.307, 1.293, 23.697], [7.051, 1.294, 22.111], [8.452, 8.313, 18.327], [5.805, 6.552, 20.392], [9.78, 1.297, 22.313], [4.524, 1.287, 22.311], [6.142, 3.057, 20.393], [9.336, 4.31, 14.218], [4.53, 4.79, 22.32], [3.06, 8.285, 23.708], [5.838, 4.803, 18.419], [4.529, 6.578, 18.545], [8.308, 4.793, 23.7], [9.818, 10.068, 18.895], [5.642, 10.039, 22.6], [0.649, 3.037, 20.361], [5.767, 1.321, 18.491], [0.67, 3.129, 16.684], [1.804, 1.298, 22.123], [4.528, 8.287, 22.318], [8.302, 6.615, 20.215], [7.018, 6.545, 24.079], [4.934, 6.694, 16.483], [0.398, 6.544, 22.608], [5.647, 6.54, 22.605], [3.063, 4.787, 23.713], [10.152, 2.998, 18.553], [3.101, 7.997, 18.152], [3.098, 10.042, 19.856], [9.835, 6.377, 16.833], [0.308, 0.885, 14.64], [6.825, 6.337, 13.029], [0.682, 1.125, 18.508], [4.636, 4.046, 10.667], [8.358, 9.98, 20.246], [4.855, 4.797, 15.463], [7.178, 7.877, 16.361], [5.582, 0.932, 14.636], [1.306, 5.432, 16.516], [2.53, 3.923, 14.978], [7.253, 5.6, 15.298], [4.347, 5.34, 12.9], [0.6, 2.961, 13.724], [3.25, 4.8, 18.058], [4.629, 2.855, 16.506], [4.347, 9.983, 17.737], [9.224, 0.152, 15.15], [3.142, 1.665, 18.2], [7.658, 4.71, 13.788], [6.442, 3.444, 14.002], [3.338, 0.657, 15.558], [5.957, 9.764, 15.987], [8.725, 9.034, 14.68]]}, "notes_on_the_results": {"known_limit": "Where our DFT code holds a lanthanide's 4f shell in the core, it uses pslibrary's PAW files with an added f projector. That projector was set by agreement with VASP, so a repeat in VASP isn't wholly independent. "}, "run_times": ["melt and quench of 2 cells with the learned potential PET-MAD, 64 runs (167 atoms): 3,159 to 6,174 s each on 4 vCPUs (AMD EPYC).", "r²SCAN relaxation in our DFT code, 128 runs (167 atoms): 173 to 892 s each on 16 vCPUs (AMD EPYC, Intel Xeon).", "HSE06 single point in our DFT code, 4 runs (167 atoms): 528 to 905 s each on 16 vCPUs (AMD EPYC)."]}